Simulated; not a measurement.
{"formula": "Rb3Na2AuP2", "space_group": "P6_3/mmc", "property": "electric field gradients and quadrupole couplings", "method": {"name": "r²SCAN+rVV10", "program": "dft", "known_error": "These runs use's own PAW data, which differ from the ground state's."}, "notes": ["The gradients are for atoms at rest. Vzz is the tensor's principal value of largest size. A coupling is the size of eQVzz/h, for the isotope's tabulated quadrupole moment Q (Stone, IAEA, INDC(NDS)-0833, 2021). A site's number counts its element's sites in the structure's order.", "Spin–orbit coupling is left out, which can move the gradients at and beside Au. In our tests it moved some heavy elements' by next to nothing, and Bi's in Bi₂Se₃ by over half."], "caution": "The crystal's structure or ground state is in some doubt; see the notes after the results.", "structure": {"cell": {"a": 5.41, "c": 19.445}, "sites": [["Rb", "2c", "1/3", "2/3", 0.25], ["Rb", "4f", "1/3", "2/3", 0.0496], ["Na", "4e", 0, 0, 0.1469], ["Au", "2d", "1/3", "2/3", 0.75], ["P", "4f", "1/3", "2/3", 0.6276]], "relaxed_in": "r²SCAN+rVV10", "starting_structure": "a calculated one, made by putting other elements into a structure from the Materials Project or the Crystallography Open Database and relaxing it with the learned potential PET-OMat"}, "values": {"sites": {"Rb1": {"Vzz_1e21_V_per_m2": 4.95, "asymmetry": 0.0, "isotope": "87Rb", "quadrupole_coupling_size_MHz": 16.0, "highest_NQR_line_MHz": 7.99}, "Rb2": {"Vzz_1e21_V_per_m2": -0.47, "asymmetry": 0.0, "isotope": "87Rb", "quadrupole_coupling_size_MHz": 1.51, "highest_NQR_line_MHz": 0.753}, "Na": {"Vzz_1e21_V_per_m2": 1.7, "asymmetry": 0.0, "isotope": "23Na", "quadrupole_coupling_size_MHz": 4.27, "highest_NQR_line_MHz": 2.14}, "Au": {"Vzz_1e21_V_per_m2": -67.8, "asymmetry": 0.0, "Vzz_axis": "along c (towards a neighbouring P)", "isotope": "197Au", "quadrupole_coupling_size_MHz": 897, "highest_NQR_line_MHz": 448}, "P": {"Vzz_1e21_V_per_m2": 1.38, "asymmetry": 0.0}}}, "ground_state": {"method": "r²SCAN+rVV10", "program": "dft", "energy_above_hull_meV_per_atom": 40, "magnetic_order": "none"}, "notes_on_the_results": {"notes": ["By Löwdin's projections in the DFT code, Au's d orbitals hold 9.71 electrons, and dxy + dx²−y² − (dxz + dyz)/2 − dz² is +0.21, with z along the axis of Vzz. These counts move charge from anions to cations, so they compare only between sites with like neighbours, and to about 0.03 electron. A positive imbalance makes Vzz more positive, but uneven p orbitals, which aren't counted, often outweigh it.", "The gradient at Au is less sure than the known error says. Those of linear gold(I) were 11 to 38% too small, and those of square-planar gold(III) up to 1.9 mm/s off, most of all where the measured one is near zero.", "The remaining notes are on the crystal's structure and ground state.", "At its size, the gap in r²SCAN+rVV10 is typically 20 to 40% too narrow, by our tests, and can be under half the real one."]}, "run_times": {"this_property": ["r²SCAN+rVV10 single point with electric field gradients (16 atoms, 98 k-points): 48 s on 4 vCPUs (Intel Xeon).", "r²SCAN+rVV10 single point (16 atoms, 98 k-points): 44 s on 4 vCPUs (Intel Xeon).", "Together these used 6.1 vCPU-minutes."]}}